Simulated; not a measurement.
{"what": "The least recoil energy that knocks SiH₂ off a surface, as in sputtering and in the ion step of plasma atomic layer etching", "surface": "Si(111), with one H on each top Si atom, then modified (added HCl: 2 in the cell, or 1.7 per nm²)", "kick": "It's given to the group SiH₂, led by its Si, along the outward normal. All its atoms get the same velocity, whereas a real collision usually hits one. Of a recoil of the Si alone, only 93% would be the motion of the group as a whole, so its threshold could be quite different.", "series": "Other records change the material, its ending, the modifier, its coverage, the kicked atoms or the angle.", "method": "Born–Oppenheimer molecular dynamics in plane-wave PAW DFT, with r²SCAN in VASP, a cutoff of 400 eV and no dipole correction. It has a shifted 2×2 mesh, Gaussian smearing of 0.08 eV, whose free energy it follows, and the PAW files Cl, H and Si.", "search": "The kicked atoms are given one common velocity, and the rest start still, at 0 K. Velocity Verlet moves them on VASP's forces, with no thermostat and a time step that keeps each move under about 0.1 Å. As bonds stretch, the electrons are solved again from spin-polarised starts, and a lower state is taken. A trial near the threshold then goes back to about where that state became the lower. The energy that it still gains is added to the outward motion of the kicked atoms and their ligands. A trial ends once the leading atom has turned back, or has come clear, with whatever it carries, by 2.5 Å more than the covalent radii's sum and at least 4 Å, or by 0.8 Å less once it's over the whole slab and pulled by under 0.2 eV/Å. One that does neither in 1.6 ps or 700 steps, or that nears the slab's next image, counts as not leaving. One that is clear counts as leaving if it has energy to spare. That is its kinetic energy along the normal, less the binding that remains and the numerical drift of the total energy, of which a hot molecule, or one with atoms that weren't kicked, is charged only its rise's share. The binding comes from the slab and the fragment calculated apart, each neutral and as it stands. Kicks are tried until one that takes it off and one that doesn't lie within 6%. That assumes that a stronger kick never does less, which can fail where the atom runs into others or can take them with it. Where that seemed likely, a weaker kick was tried too.", "limits": "This is one site and one direction, and counts only the first flight. What leaves is taken to be neutral, and the electrons stay in their lowest state that was found. Their total spin is free to change, which a real flight may be too quick for, and would then cost more. There are no vibrations, which would spread the threshold, and no spin–orbit coupling, which would lower it for a heavy open-shell atom. It isn't the ion energy at which sputtering begins, since an ion passes on only part of its energy, and that has to be turned outwards.", "check_against_measurements": "Three thresholds in r²SCAN were checked against electron-beam damage. A threshold's largest part is the energy to free an atom, which was checked by 24 elements' cohesive energies, without zero-point or spin–orbit terms. In r²SCAN those are a mean of 0.36 eV (6%) off, and the differences between elements 0.51 eV (25%), of which 94% have the right sign. The three thresholds meet the marks that were set beforehand, but those differences miss theirs, of 20%, so a comparison between elemental solids is rough. Si's own cohesive energy is 4.67 eV, 0.2% over its sublimation enthalpy at 298 K (CODATA, 1989). Its bonds to other elements weren't checked.", "slab": "Cl₂H₂₀Si₅₄, over 115 Å². The slab was cut from the bulk crystal, with 3 bilayers and an H-capped back. The lowest bilayer and its H are held. The modified layer is the lowest, in r²SCAN+rVV10 in our DFT code, of those that learned potentials proposed after 3,725 trial structures. A plasma leaves a layer that is less ordered, and often thicker. Its lattice is r²SCAN+rVV10's, from our DFT code. Its free atoms were relaxed in r²SCAN in VASP, to a largest force of 0.03 eV/Å.", "threshold_in_r²SCAN": {"eV": 6.35, "between_eV": [6.311, 6.658], "found": "where the spare energy vanishes, by interpolation", "the_Si_leaves_just_above_it_as": "SiH₂", "ratio_to_the_frozen_removal_energy": 1.27}, "the_kicked_atoms": {"about": "In r²SCAN, before the kick. Bonds are judged by distance, up to 1.25 times the covalent radii's sum, but none is counted between a compound's cations, and only one for an H on a non-metal. Bader's charges scatter by about 0.1 e between like atoms, and divide a bond between the host's own atoms unreliably.", "kicked_mass_Da": 30.1, "depth_of_the_Si_under_the_highest_atom_Å": 0.93, "bonds_to_the_rest_Å": {"Si–Si": [2.36, 2.37]}, "bonds_within_the_group_Å": {"Si–H": [1.48, 1.5]}, "Bader_charges_e": {"the_kicked_Si": 1.37, "the_whole_group": 0.15, "mean_of_the_atoms_that_hold_it": {"Si": 0.55}}, "the_slab's_gap_on_these_k_points_eV": 1.53}, "frozen_removal_energy": {"about": "The energy to take the kicked atoms far away with every atom frozen, theirs and the slab's, as single points on the r²SCAN structure. The slab and the free atoms are each neutral, and each the lowest that a few starting spins led to. The other methods start from r²SCAN's electronic states, and only rVV10 has long-range dispersion. Nothing relaxes, so it's more than a desorption energy.", "eV": {"r²SCAN": 5.0, "r²SCAN+rVV10": 5.07, "PBEsol": 5.11, "RPBE": 4.34, "HSE06": 4.96}, "the_methods": "agree that it costs energy", "spread_eV": 0.77, "spread_%_of_r²SCAN's": 15.4, "moments_in_r²SCAN_μB": {"free SiH₂": 0, "the slab that is left": 0.0}}, "trials_in_r²SCAN": [{"kick_eV": 6.311, "outcome": "SiH₂ comes clear, but would fall back", "after_fs": 109, "steps_calculated": 68, "highest_rise_of_the_group's_centre_Å": 2.92, "kinetic_energy_along_the_normal_eV": 0.14, "binding_that_remains_eV": 0.17, "spare_eV": -0.06, "gained_by_changes_of_spin_state_eV": 0.01, "drift_of_the_total_energy_%_of_the_kick": 0.4}, {"kick_eV": 6.658, "outcome": "SiH₂ leaves", "after_fs": 74, "steps_calculated": 59, "highest_rise_of_the_group's_centre_Å": 2.72, "kinetic_energy_along_the_normal_eV": 0.64, "binding_that_remains_eV": 0.17, "spare_eV": 0.45, "gained_by_changes_of_spin_state_eV": 0.02, "drift_of_the_total_energy_%_of_the_kick": 0.3}, {"kick_eV": 7.294, "outcome": "SiH₂ leaves", "after_fs": 65, "steps_calculated": 38, "highest_rise_of_the_group's_centre_Å": 2.77, "kinetic_energy_along_the_normal_eV": 1.24, "binding_that_remains_eV": 0.16, "spare_eV": 1.06, "gained_by_changes_of_spin_state_eV": 0.34, "drift_of_the_total_energy_%_of_the_kick": 0.3}], "the_slowest_flight_that_left": {"about": "In r²SCAN, after the kick of 6.658 eV. The rise, the kinetic energy and the pull are along the normal, for the centre of mass of the kicked atoms with any ligands that hung on them, less any that have broken away. Their moment is that within the PAW spheres, which hold only part of it.", "columns": ["fs", "rise_Å", "kinetic_energy_eV", "the_cell's_potential_energy_eV", "pull_back_eV_per_Å", "moment_μB"], "rows": [[8.31, 0.53, 5.87, 0.76, 2.67, 0.0], [17.41, 1.05, 4.22, 2.17, 3.44, 0.0], [27.21, 1.51, 2.66, 3.6, 3.31, 0.0], [41.74, 2.0, 1.23, 4.8, 2.0, 0.0], [64.78, 2.54, 0.68, 5.56, 0.3, 0.0]], "hardest_pull_eV_per_Å": 3.45, "at_a_rise_of_Å": 1.13, "as_SiH₂_comes_clear": {"angle_from_the_normal_deg": 7, "kinetic_energy_of_its_sideways_motion_eV": 0.01, "kinetic_energy_of_its_rotation_and_vibration_eV": 0.0, "kinetic_energy_of_the_slab_eV": 0.45, "largest_move_of_an_atom_of_the_slab_Å": 0.63}}, "tests_of_the_method": {"The frozen removal energy in r²SCAN on a Γ-centred 3×3 mesh": {"eV": 5.0, "difference_eV": 0.0, "difference_%": 0.0}}, "structure": {"about": "In Å, with atoms counted from 0.", "cell": [[11.531, 0.0, 0.0], [-5.766, 9.986, 0.0], [0.0, 0.0, 24.8]], "symbols": ["Si", "Si", "Si", "Si", "Si", "Si", "Si", "Si", "Si", "Si", "Si", "Si", "Si", "Si", "Si", "Si", "Si", "Si", "H", "H", "H", "H", "H", "H", "H", "H", "H", "Si", "Si", "Si", "Si", "Si", "Si", "Si", "Si", "Si", "Si", "Si", "Si", "Si", "Si", "Si", "Si", "Si", "Si", "Si", "Si", "Si", "Si", "Si", "Si", "Si", "Si", "Si", "Si", "Si", "Si", "Si", "Si", "Si", "Si", "Si", "Si", "H", "H", "H", "H", "Cl", "H", "H", "H", "H", "Cl", "H", "H", "H"], "positions": [[1.922, 7.767, 3.496], [5.766, 1.11, 3.496], [3.844, 4.438, 3.496], [5.766, 7.767, 3.496], [9.609, 1.11, 3.496], [7.687, 4.438, 3.496], [-1.922, 7.767, 3.496], [1.922, 1.11, 3.496], [0.0, 4.438, 3.496], [0.0, 6.658, 4.28], [3.844, 0.0, 4.28], [1.922, 3.329, 4.28], [3.844, 6.658, 4.28], [7.687, 0.0, 4.28], [5.766, 3.329, 4.28], [-3.844, 6.658, 4.28], [0.0, 0.0, 4.28], [-1.922, 3.329, 4.28], [1.922, 7.767, 2.0], [5.766, 1.11, 2.0], [3.844, 4.438, 2.0], [5.766, 7.767, 2.0], [9.609, 1.11, 2.0], [7.687, 4.438, 2.0], [-1.922, 7.767, 2.0], [1.922, 1.11, 2.0], [0.0, 4.438, 2.0], [3.847, 6.658, 6.631], [7.672, 0.007, 6.645], [5.769, 3.332, 6.631], [-3.86, 6.668, 6.613], [-5.763, 9.983, 6.63], [-1.919, 3.327, 6.622], [0.003, 6.661, 6.623], [3.845, -0.006, 6.633], [1.936, 3.323, 6.625], [1.922, 5.542, 7.398], [-0.012, 8.862, 7.443], [3.855, 2.214, 7.422], [5.772, 5.547, 7.426], [3.835, 8.883, 7.406], [7.696, 2.238, 7.43], [-1.939, 5.558, 7.35], [-3.839, 8.871, 7.427], [0.008, 2.221, 7.396], [5.782, 5.566, 9.781], [3.823, 8.88, 9.752], [7.726, 2.277, 9.787], [-2.654, 5.978, 11.902], [-3.855, 8.866, 9.779], [0.038, 2.195, 9.736], [1.953, 5.547, 9.739], [-0.019, 8.818, 9.803], [3.874, 2.194, 9.777], [3.862, 4.438, 10.479], [1.928, 7.749, 10.547], [5.814, 1.088, 10.528], [7.475, 4.37, 10.883], [5.734, 7.789, 10.542], [9.632, 1.12, 10.495], [0.223, 4.31, 10.679], [-1.974, 8.001, 10.881], [1.934, 1.091, 10.519], [-1.996, 5.592, 8.839], [-1.654, 5.404, 12.835], [-1.946, 8.851, 12.114], [6.762, 3.916, 12.118], [3.784, 4.482, 12.561], [-3.863, 11.086, 12.009], [0.468, 4.165, 12.136], [1.946, 7.731, 12.038], [0.045, 11.081, 12.019], [9.649, 1.129, 12.578], [5.697, 7.81, 12.031], [-1.045, 5.048, 10.481], [-3.718, 6.587, 12.762]], "held_atoms": [0, 1, 2, 3, 4, 5, 6, 7, 8, 9, 10, 11, 12, 13, 14, 15, 16, 17, 18, 19, 20, 21, 22, 23, 24, 25, 26], "kicked_atoms": [48, 64, 75], "direction_of_the_kick": [0, 0, 1], "moves_of_over_0.2_Å_by_the_end_of_the_trial_at_6.658_eV": {"Si 45": [0.14, -0.04, 0.15], "Si 47": [0.0, 0.13, 0.17], "Si 48": [-0.15, 0.08, 2.72], "Si 49": [0.11, -0.11, 0.15], "Si 52": [-0.12, -0.06, 0.17], "Si 57": [-0.06, -0.02, 0.45], "Si 61": [-0.01, 0.09, 0.47], "H 64": [0.04, -0.05, 2.42], "H 65": [-0.05, -0.09, 0.57], "H 66": [0.17, 0.12, 0.59], "H 74": [-0.05, 0.02, 0.26], "H 75": [0.25, -0.14, 3.16]}}, "run_times": ["r²SCAN relaxation in VASP (76 atoms): 311 s on 32 vCPUs (AMD EPYC).", "single point in VASP (r²SCAN), 7 runs (73 to 76 atoms): 56 to 1,135 s each on 32 vCPUs (AMD EPYC, Intel Xeon).", "single points of a free atom or molecule in VASP, in several spin states (r²SCAN), 4 runs (3 atoms): 41 to 64 s each on 16 vCPUs (AMD EPYC, Intel Xeon).", "a leg of a r²SCAN trajectory in VASP, 4 runs (76 atoms): 412 to 4,536 s each on 32 vCPUs (AMD EPYC).", "single points in VASP (r²SCAN, r²SCAN+rVV10, PBEsol, RPBE), 2 runs (73 to 76 atoms): 119 to 325 s each on 32 vCPUs (AMD EPYC, Intel Xeon).", "single points of a free atom or molecule in VASP, in several spin states (r²SCAN, r²SCAN+rVV10, PBEsol, RPBE) (3 atoms): 136 s on 16 vCPUs (AMD EPYC).", "r²SCAN single point in VASP, with Bader's charges by critic2 (76 atoms): 176 s on 32 vCPUs (Intel Xeon).", "single points in VASP (r²SCAN, HSE06), 2 runs (73 to 76 atoms): 750 to 1,799 s each on 32 vCPUs (AMD EPYC, Intel Xeon).", "single points of a free atom or molecule in VASP, in several spin states (r²SCAN, HSE06) (3 atoms): 90 s on 16 vCPUs (AMD EPYC)."]}